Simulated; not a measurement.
{"formula": "Sr4LaIn5", "space_group": "P4/mmm", "property": "orbital make-up of the electronic states", "method": {"name": "r²SCAN, with Löwdin's projections of the states", "program": "our DFT code", "known_error": "In our tests on 61 crystals, our DFT code and VASP agreed within 0.05 eV on a centre and 1 point on a share nine times in ten, but another choice of orbitals often changes a share by 10 to 60% of itself, and typically moves a centre by 0.1 eV, or by 0.3 for an early metal's d and 0.7 for a metal's p."}, "notes": ["Our DFT code projects the states on free atoms' orbitals, made orthogonal by Löwdin's method, and our own script averages over energy, so counts and shares are approximate.", "A shell's centre is the mean energy of the middle 80% of its filled states, over all its element's atoms, and its marks are the means around their 10% and 90% points. Its count includes its share of the bonds, so a formally empty shell has one too.", "Energies are from the Fermi level, and states are counted down to −12 eV, or −17 for La 5d, In 5s and In 5p. A shell may have gaps between its marks, so its centre is a mean and needn't be a level. Weight in a distant band can pull a mark far out, and the centre too.", "Densities of states are of both spins, and are converged to about 5%, except beside narrow peaks and in dips. Those at the Fermi level are averaged over about 0.1 eV, so beside a steep edge they take in its tail.", "The rest of the states lies in shells that aren't named, such as most elements' outer s, or in no orbital, as between the atoms. Most metals' empty p shells aren't projected on, so their neighbours' counts and shares take in part of that weight.", "The empty d shell of Sr is projected on for the shares, and not for the counts.", "The d shells of Sr and La are wide enough to take in part of the neighbours' states, so their weight in the filled states and at the Fermi level can be too high.", "The f shell of La is empty in the free atom, so its count is mixed in from other states, and its weight in the filled states and at the Fermi level depends much on the projection.", "These states are calculated without spin–orbit coupling, which would split In 5p."], "values": {"filled_shells": {"La 5d": {"electrons_per_atom": 2.2, "centre_eV": -1.82, "lower_mark_eV": -5.3, "upper_mark_eV": -0.2}, "La 4f": {"electrons_per_atom": 0.1, "centre_eV": -0.96, "lower_mark_eV": -3.3, "upper_mark_eV": -0.2}, "In 5s": {"electrons_per_atom": 1.5, "centre_eV": -5.21, "lower_mark_eV": -6.2, "upper_mark_eV": -3.1}, "In 5p": {"electrons_per_atom": 2.5, "centre_eV": -1.26, "lower_mark_eV": -3.4, "upper_mark_eV": -0.3}}, "states_at_the_fermi_level_per_eV_per_atom": 0.48, "mean_states_per_eV_per_atom_in_ranges_from_the_fermi_level": {"−1.5 to 0 eV": 0.74, "−0.3 to 0 eV": 0.6, "0 to 0.3 eV": 0.48, "0 to 1.5 eV": 0.69}, "shares_at_the_fermi_level_percent": {"In 5p": 50, "Sr 4d": 28, "La 5d": 12, "In 5s": 4, "La 4f": 2, "the rest": 4}, "states_at_the_fermi_level_per_eV_per_atom_of_its_element": {"Sr 4d": 0.34, "La 5d": 0.57, "La 4f": 0.079, "In 5s": 0.04, "In 5p": 0.48}}, "structure": {"cell": {"a": 4.033, "c": 20.24}, "sites": [["Sr", "2g", 0, 0, 0.1975], ["Sr", "2g", 0, 0, 0.3991], ["La", "1a", 0, 0, 0], ["In", "1d", 0.5, 0.5, 0.5], ["In", "2h", 0.5, 0.5, 0.0941], ["In", "2h", 0.5, 0.5, 0.2983]], "relaxed_in": "r²SCAN", "starting_structure": "a calculated one from the Alexandria database"}, "ground_state": {"method": "r²SCAN", "program": "our DFT code", "energy_above_hull_meV_per_atom": 25, "magnetic_order": "none"}, "notes_on_the_results": {"notes": ["Within 1.5 eV of the Fermi level the density of states, per eV and atom and averaged over about 0.1 eV, is highest (1.13) at the upper end of that range. Within 1.5 eV of the Fermi level it is lowest (0.48) at +0.15 eV."]}, "run_times": {"this_property": ["Our DFT code, r²SCAN single point with density of states, 2 runs (10 atoms, 243 k-points, 1,024-point k-mesh for the density of states): 25 to 26 s each on 16 vCPUs (AMD EPYC).", "Of these, the runs added for the analysis of the shells (methods run: r²SCAN) used 6.7 vCPU-minutes.", "Of these, the runs added for the analysis of the Fermi level (methods run: r²SCAN) used 6.9 vCPU-minutes.", "A calculation may also rest on runs that weren't added for it."]}}